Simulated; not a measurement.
{"formula": "Sc5SiTe4", "space_group": "I4/m", "property": "surface energy and work function", "of": {"face": "(1 1 0)", "termination": "Te, with Sc at 0.26 Å and Te at 1.22 Å beneath it as cut"}, "method": {"name": "r²SCAN on a slab", "program": "dft", "known_error": "In our r²SCAN tests on four faces of Fe and Ni, work functions were 0.25 to 1.0 eV too low, and Fe's mean surface energy matched measurement; other magnets' are untested."}, "notes": ["The slab was started in the crystal's magnetic order, and no other was tried at the face.", "The surface stress is rough: in our test on one face of a metal, it went from 0.8 to 1.9 N/m with the mesh and the thickness.", "The cut breaks 15.9 Sc–Te (2.95 to 3.17 Å) bonds per nm², for the two new faces together.", "The slab is bare and stoichiometric. A learned potential (PET-OMat) chose its cut and starting positions, from which r²SCAN relaxed it. A reconstruction may have been missed, and no other thickness was tried.", "The values leave out spin–orbit coupling."], "caution": "The crystal's structure or ground state is in some doubt; see the notes after the results.", "values": {"surface_energy_J_per_m2": 0.54, "work_function_eV": 3.34, "tensile_surface_stress_averaged_over_directions_N_per_m": 1.2, "outer_atoms_move_out_from_slab_middle_A": {"Te": 0.14}}, "structure": {"cell": {"a": 9.244, "c": 5.775}, "sites": [["Sc", "2a", 0, 0, 0], ["Sc", "8h", 0.2337, 0.408, 0], ["Si", "2b", 0, 0, 0.5], ["Te", "8h", 0.0932, 0.6948, 0]], "relaxed_in": "r²SCAN", "starting_structure": "a calculated one from the Alexandria database", "slab": {"atoms": 20, "thickness_A": 13.1, "surface_cell": {"a": 5.77, "b": 7.15, "gamma": 66.2}}}, "ground_state": {"method": "r²SCAN", "program": "dft", "energy_above_hull_meV_per_atom": 23, "magnetic_order": "ferromagnetic", "kind_of_order_is_decided_in_this_method": false}, "notes_on_the_results": {"notes": ["The remaining notes are on the crystal's structure and ground state.", "The magnetic order is undecided, since the lowest states are too close to rank with confidence. DFT often gives a metal weak moments that the real one lacks, so this one's may not be real."]}, "run_times": {"this_property": ["The learned potential PET-OMat, first guess at the structure, which DFT may not use (10 atoms): 10 s on 4 vCPUs (AMD EPYC).", "The learned potential PET-OMat, screening and relaxations of candidate slabs, 3 runs (at most 96 atoms): from 38 s (1 face) to 2.9 min (14 faces) on 16 vCPUs (AMD EPYC), summing to 4.7 min.", "r²SCAN relaxation in a fixed cell, 4 runs (spin-polarised, cell with vacuum): from 60 s (20 atoms, 49 k-points, 5 steps) to 26 min (60 atoms, 14 k-points, 5 steps) on 16 vCPUs (AMD EPYC), summing to 36 min.", "r²SCAN single point, 8 runs (spin-polarised): from 30 s (10 atoms, 10×10×10 k-mesh) to 5.8 min (60 atoms, 30 k-points, cell with vacuum) on 16 vCPUs (AMD EPYC), summing to 17 min.", "Together these used 15 vCPU-hours.", "These runs were for 4 cuts of its faces together."]}}